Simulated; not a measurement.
{"material": "amorphous GaNbO₄ on GaN", "family": "amorphous insulators on GaN and silicon carbide", "design": {"channel": "GaN", "host": "Nb", "guest": "Ga", "share": 0.5, "nitrogen": 0}, "what": "one cell of amorphous GaNbO₄", "formula": "Ga18Nb18O72", "method": "Quenched from the melt with the learned potential PET-MAD, which also gave the vibrations, and relaxed with its cell in r²SCAN (our DFT code). The gap with vibrations is from one snapshot, so its difference from the gap at rest is noisy. A gap is at Γ. It passes over one filled level for every 20 anions, and up to as many empty ones that are spread over fewer than ten atoms. The number of empty levels that are passed over is 2 in r²SCAN, 2 in HSE06, and in dielectric-dependent PBE0 2 at rest and 1 in the snapshot. So those four gaps may not all end on the same level. With 1 empty level passed over in each, and the same filled ones, the gaps would be 3.76, 4.87, 5.85 and 5.32 eV. Our DFT code is version 0.2.0, and VASP is version 6.6.1, in our patched build r10. PET-MAD gives forces in two ways, as the gradient of its energy and by a quicker direct prediction, which needn't agree with it. This cell was quenched with the gradient, and the glasses in the method's own check against measurements with the direct forces. The optical permittivity is from r²SCAN in VASP.", "check_against_measurements": {"summary": "Barriers for holes were compared with 18 photoemission values from three groups, mostly of simple oxides on GaN. A change of insulator within one group's values was 0.63 eV off, against 1.03 eV for predicting no change, but among the metal oxides alone it was hardly better than predicting no change. Barriers for electrons failed the same check (1.6 eV off, no better than no change), and oxynitrides, the interface's own dipole and the other properties are unchecked.", "properties": {"barrier for holes": {"bar": "missed, with an error in a change of 0.63 eV, where 0.5 was allowed and predicting no change gives 1.03", "least_change_taken_as_resolved": "0.65 eV"}}, "failed": {"barrier for electrons": "an error in a change of 1.63 eV, against a bar of 0.50 and 1.60 for predicting no change"}}, "known_limit": "Against 12 measured cases on GaN and SiC, ten of this method's conduction edges were within about 0.8 eV, as often high as low. MgO's was about 3 eV too low, and that of an oxide of Al and Ti 1.5 eV too high. So a change in the barrier for electrons between insulators was no better than predicting none.", "caveats": ["By our own rule, a cell is partly crystallised if its cations' strongest Bragg peak is over half a perfect crystal's. Glassy ones have 0.15 to 0.4 of it, and some lie between.", "The hybrid's gaps of these glasses can miss those of real films by about 2 eV either way. Silica's is 9.9 eV against a measured 8.9 (Afanas'ev and Stesmans, 2000), and MgO's barriers on GaN are 2.3 eV for holes and 0.1 for electrons, against a measured 1.2 and 2.8 (Supardan and colleagues, 2019)."], "quench_ps": 13.8, "partly_crystallised": false, "density_g_cm3": 4.3, "optical_permittivity_zz": 3.673, "gap_ev": {"r2scan": 3.851, "hse06": 4.949, "dielectric_dependent_pbe0": 5.927, "dielectric_dependent_pbe0_with_vibrations": 5.322}, "cations": {"Ga": {"anions_around": 4.389, "median_bond_angstrom": 1.874}, "Nb": {"anions_around": 5.444, "median_bond_angstrom": 1.942}}, "largest_force_left_ev_angstrom": 0.036, "structure_from_learned_potential": {"lattice_angstrom": [[11.684, 0.0, 0.0], [0.0, 11.684, 0.0], [0.0, 0.0, 11.684]], "sites_fractional": [["Ga", 0.216, 0.2446, 0.9003], ["O", 0.7059, 0.6355, 0.1549], ["O", 0.9372, 0.1541, 0.5723], ["Ga", 0.2452, 0.7701, 0.2405], ["O", 0.0564, 0.1246, 0.1265], ["O", 0.5937, 0.3001, 0.3747], ["O", 0.5466, 0.6032, 0.6269], ["Nb", 0.6917, 0.4416, 0.9941], ["O", 0.7668, 0.8076, 0.8418], ["O", 0.7647, 0.5675, 0.9398], ["O", 0.5149, 0.2401, 0.624], ["O", 0.9979, 0.6914, 0.8931], ["O", 0.8653, 0.7338, 0.3317], ["O", 0.7712, 0.029, 0.7345], ["Nb", 0.5596, 0.8779, 0.3606], ["Ga", 0.0456, 0.0262, 0.2489], ["Nb", 0.1449, 0.5645, 0.0488], ["O", 0.8955, 0.0167, 0.3046], ["Ga", 0.0731, 0.9454, 0.5304], ["Nb", 0.4037, 0.6038, 0.6897], ["O", 0.9117, 0.2568, 0.7624], ["Ga", 0.5975, 0.5905, 0.4779], ["Nb", 0.0481, 0.1767, 0.6827], ["O", 0.9046, 0.9278, 0.5222], ["O", 0.3143, 0.164, 0.4765], ["O", 0.4759, 0.5011, 0.4253], ["O", 0.7138, 0.3497, 0.8645], ["Nb", 0.1441, 0.6684, 0.5043], ["O", 0.5128, 0.1562, 0.8706], ["O", 0.4994, 0.6961, 0.0231], ["O", 0.5175, 0.851, 0.526], ["O", 0.1079, 0.0324, 0.6562], ["Ga", 0.8446, 0.7, 0.92], ["Ga", 0.8988, 0.3761, 0.2361], ["O", 0.5096, 0.5231, 0.208], ["Nb", 0.5698, 0.1084, 0.0043], ["O", 0.9125, 0.499, 0.7501], ["O", 0.2481, 0.5563, 0.4155], ["O", 0.1372, 0.2802, 0.6063], ["Nb", 0.0695, 0.5411, 0.809], ["Ga", 0.4409, 0.1589, 0.7277], ["O", 0.5858, 0.7049, 0.363], ["Ga", 0.0458, 0.0633, 0.9784], ["Nb", 0.0365, 0.8058, 0.0537], ["Nb", 0.3647, 0.5178, 0.3172], ["Nb", 0.8147, 0.3719, 0.7369], ["O", 0.269, 0.1136, 0.9825], ["Ga", 0.2495, 0.3597, 0.6822], ["O", 0.3567, 0.8763, 0.9591], ["O", 0.1522, 0.3942, 0.8066], ["Nb", 0.3943, 0.8704, 0.622], ["Nb", 0.2965, 0.0489, 0.3885], ["Ga", 0.7788, 0.1081, 0.3477], ["O", 0.9197, 0.9694, 0.9411], ["Nb", 0.768, 0.9632, 0.8786], ["O", 0.3121, 0.7134, 0.5995], ["O", 0.1945, 0.6085, 0.9059], ["O", 0.5465, 0.8425, 0.2053], ["O", 0.0102, 0.5876, 0.4809], ["O", 0.8146, 0.2617, 0.3042], ["O", 0.2996, 0.5283, 0.0974], ["O", 0.0912, 0.7994, 0.5748], ["O", 0.7073, 0.9288, 0.378], ["O", 0.2502, 0.1402, 0.2471], ["O", 0.3133, 0.2445, 0.773], ["O", 0.8656, 0.7715, 0.0642], ["O", 0.4586, 0.0352, 0.0952], ["O", 0.1875, 0.7368, 0.0926], ["O", 0.8722, 0.5213, 0.2787], ["O", 0.0492, 0.3435, 0.2299], ["Nb", 0.5576, 0.6733, 0.1877], ["O", 0.4555, 0.0004, 0.3599], ["O", 0.0243, 0.879, 0.1905], ["O", 0.1332, 0.93, 0.9964], ["O", 0.7177, 0.1209, 0.4934], ["O", 0.038, 0.4729, 0.9799], ["O", 0.2947, 0.3724, 0.2672], ["O", 0.5994, 0.9348, 0.9277], ["O", 0.7451, 0.5613, 0.4994], ["O", 0.6643, 0.1163, 0.2365], ["O", 0.1569, 0.752, 0.3662], ["O", 0.2719, 0.9232, 0.2134], ["O", 0.118, 0.0151, 0.391], ["O", 0.0161, 0.6403, 0.1349], ["O", 0.7289, 0.0923, 0.9842], ["O", 0.3383, 0.4706, 0.6302], ["Ga", 0.8224, 0.0489, 0.5892], ["Ga", 0.4145, 0.5602, 0.9945], ["O", 0.4139, 0.0067, 0.6991], ["O", 0.4052, 0.5576, 0.8404], ["O", 0.569, 0.2548, 0.0917], ["O", 0.4477, 0.777, 0.761], ["Ga", 0.8592, 0.8789, 0.3782], ["O", 0.5413, 0.4629, 0.9951], ["Ga", 0.4927, 0.8171, 0.9088], ["Ga", 0.8687, 0.5949, 0.4208], ["Nb", 0.653, 0.2722, 0.2314], ["Ga", 0.8632, 0.6593, 0.1864], ["O", 0.1294, 0.5884, 0.6756], ["O", 0.7393, 0.3415, 0.6032], ["O", 0.3736, 0.6808, 0.2613], ["O", 0.0833, 0.1609, 0.8589], ["Ga", 0.6282, 0.2536, 0.5268], ["O", 0.289, 0.9278, 0.5105], ["O", 0.2121, 0.3203, 0.0393], ["Nb", 0.1905, 0.2779, 0.1895], ["Nb", 0.3063, 0.9818, 0.0594], ["O", 0.7631, 0.3759, 0.1309]]}, "structure_after_r2scan": {"lattice_angstrom": [[11.628, -0.513, -0.215], [-0.513, 12.153, 0.11], [-0.215, 0.11, 11.172]], "sites_fractional": [["Ga", 0.2396, 0.2362, 0.9004], ["O", 0.6658, 0.6259, 0.1884], ["O", 0.9373, 0.1383, 0.5619], ["Ga", 0.2332, 0.7849, 0.2525], ["O", 0.063, 0.1328, 0.1288], ["O", 0.5969, 0.288, 0.3576], ["O", 0.5136, 0.6242, 0.613], ["Nb", 0.686, 0.4235, 0.9694], ["O", 0.7582, 0.8068, 0.8625], ["O", 0.76, 0.5603, 0.9423], ["O", 0.5626, 0.2242, 0.6317], ["O", 0.9798, 0.7124, 0.953], ["O", 0.858, 0.73, 0.352], ["O", 0.7796, 0.0054, 0.7198], ["Nb", 0.5712, 0.9002, 0.3486], ["Ga", 0.0719, 0.0441, 0.2701], ["Nb", 0.0838, 0.5811, 0.0546], ["O", 0.9234, 0.0475, 0.3224], ["Ga", 0.0657, 0.9283, 0.5501], ["Nb", 0.372, 0.5921, 0.6749], ["O", 0.9246, 0.2508, 0.752], ["Ga", 0.5885, 0.6132, 0.4753], ["Nb", 0.0505, 0.1659, 0.6765], ["O", 0.9031, 0.9115, 0.5123], ["O", 0.3507, 0.139, 0.5247], ["O", 0.4828, 0.5505, 0.3541], ["O", 0.7293, 0.353, 0.8325], ["Nb", 0.141, 0.6749, 0.5236], ["O", 0.5228, 0.1425, 0.8588], ["O", 0.5179, 0.7052, 0.0166], ["O", 0.551, 0.8822, 0.5266], ["O", 0.0967, 0.0238, 0.6737], ["Ga", 0.8177, 0.7014, 0.9538], ["Ga", 0.9058, 0.418, 0.2345], ["O", 0.4265, 0.5443, 0.139], ["Nb", 0.5951, 0.1113, 0.9941], ["O", 0.9545, 0.4834, 0.7284], ["O", 0.2395, 0.5613, 0.4238], ["O", 0.1458, 0.2656, 0.5917], ["Nb", 0.1074, 0.4999, 0.8076], ["Ga", 0.444, 0.1462, 0.6976], ["O", 0.5821, 0.7377, 0.3726], ["Ga", 0.0534, 0.0676, 0.982], ["Nb", 0.0116, 0.8336, 0.0646], ["Nb", 0.3201, 0.5274, 0.2978], ["Nb", 0.8403, 0.3629, 0.7118], ["O", 0.2806, 0.1107, 0.9843], ["Ga", 0.273, 0.3348, 0.6655], ["O", 0.3569, 0.8742, 0.9667], ["O", 0.1931, 0.374, 0.8073], ["Nb", 0.4246, 0.8641, 0.6246], ["Nb", 0.314, 0.0457, 0.4069], ["Ga", 0.792, 0.1096, 0.3193], ["O", 0.9236, 0.9592, 0.9604], ["Nb", 0.769, 0.9607, 0.8766], ["O", 0.3149, 0.7239, 0.5942], ["O", 0.164, 0.618, 0.9052], ["O", 0.5261, 0.8415, 0.197], ["O", 0.0012, 0.5913, 0.5106], ["O", 0.824, 0.2709, 0.2906], ["O", 0.1931, 0.5378, 0.1627], ["O", 0.0954, 0.7929, 0.6067], ["O", 0.7284, 0.9361, 0.3256], ["O", 0.2205, 0.1475, 0.2875], ["O", 0.331, 0.2278, 0.7635], ["O", 0.8438, 0.7654, 0.1049], ["O", 0.4736, 0.0463, 0.0923], ["O", 0.1302, 0.743, 0.123], ["O", 0.8321, 0.5115, 0.3266], ["O", 0.0398, 0.3493, 0.2235], ["Nb", 0.5239, 0.6773, 0.2076], ["O", 0.4698, 0.0158, 0.3506], ["O", 0.0007, 0.8941, 0.222], ["O", 0.1326, 0.9415, 0.0141], ["O", 0.7197, 0.1054, 0.468], ["O", 0.0328, 0.4558, 0.9608], ["O", 0.2838, 0.3702, 0.2839], ["O", 0.6074, 0.9432, 0.9351], ["O", 0.7258, 0.5833, 0.5373], ["O", 0.6784, 0.1246, 0.1973], ["O", 0.1455, 0.7521, 0.379], ["O", 0.2722, 0.9337, 0.2208], ["O", 0.1354, 0.9957, 0.4177], ["O", 0.9446, 0.563, 0.1458], ["O", 0.7537, 0.1005, 0.9573], ["O", 0.3619, 0.4485, 0.6122], ["Ga", 0.8214, 0.0267, 0.5643], ["Ga", 0.4466, 0.5667, 0.9793], ["O", 0.4208, 0.9939, 0.7029], ["O", 0.3687, 0.5671, 0.8384], ["O", 0.604, 0.2697, 0.052], ["O", 0.4669, 0.7819, 0.7657], ["Ga", 0.8799, 0.8832, 0.3439], ["O", 0.5393, 0.4567, 0.9489], ["Ga", 0.4945, 0.8258, 0.9197], ["Ga", 0.855, 0.6033, 0.458], ["Nb", 0.6736, 0.2778, 0.2176], ["Ga", 0.8259, 0.6421, 0.2168], ["O", 0.183, 0.5646, 0.6676], ["O", 0.7763, 0.3338, 0.5637], ["O", 0.3509, 0.6968, 0.2568], ["O", 0.0919, 0.1615, 0.8589], ["Ga", 0.6504, 0.2368, 0.5077], ["O", 0.3166, 0.9152, 0.498], ["O", 0.2232, 0.3084, 0.0444], ["Nb", 0.1714, 0.2792, 0.1946], ["Nb", 0.3208, 0.9847, 0.0614], ["O", 0.7654, 0.4006, 0.1259]]}, "run_times": ["r²SCAN and HSE06 on the channel's crystal in our DFT code (4 atoms): 11 s on 16 vCPUs (Intel Xeon).", "melt and quench of the insulator on the channel with PET-MAD, 10 runs (291 atoms): 817 to 1,413 s each on 16 vCPUs (AMD EPYC, Intel Xeon).", "r²SCAN relaxation of the stack in our DFT code, 10 runs (381 atoms): 419 to 1,259 s each on 16 vCPUs (AMD EPYC, Intel Xeon).", "melt, quench and vibrations of the glass with PET-MAD, on its energy's gradient, 6 runs (108 atoms): 2,719 to 3,807 s each on 4 vCPUs (AMD EPYC).", "r²SCAN relaxation of the glass in our DFT code, 6 runs (108 atoms): 128 to 1,104 s each on 16 vCPUs (AMD EPYC, Intel Xeon).", "levels of the glass in our DFT code, once with HSE06 and twice with dielectric-dependent PBE0, 6 runs (108 atoms): 348 to 615 s each on 16 vCPUs (AMD EPYC, Intel Xeon)."]}